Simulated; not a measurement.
{"formula": "Sr3Ge2B6O16", "space_group": "P-1", "property": "effective masses", "method": {"name": "r²SCAN without spin–orbit coupling or phonons, as the bare bands' conductivity masses, averaged over each edge's carriers at 300 K", "program": "The DFT code and BoltzTraP2 26.3.1"}, "notes": ["A carrier's mass is the harmonic mean over directions.", "The distance to the next band is the least at one k-point, among the states within 0.1 eV of the edge.", "Coordinates of k are in the reciprocal axes of the conventional cell.", "The remaining notes are on the crystal's structure and ground state.", "The gap in r²SCAN is typically 20 to 30% too narrow, by our tests."], "caution": "Some of these results are doubtful; see the notes after them.", "values": {"electron_mass_mₑ": 0.64, "electron_masses_by_direction_mₑ": {"at 10° from the normal to the bc plane": 0.59, "at 5° from c": 0.63, "at 6° from the normal to the ac plane": 0.71}, "electron_density_of_states_mass_mₑ": 0.62, "effective_density_of_conduction_states_at_300_K_per_cm3": 1.2e+19, "conduction_bottom_at": "Γ", "distance_to_the_next_conduction_band_eV": 1.05, "hole_mass_mₑ": 9.6, "hole_masses_by_direction_mₑ": {"at 38° from the normal to the bc plane": 4.8, "at 37° from c": 14, "at 6° from the normal to the ac plane": 30}, "hole_density_of_states_mass_mₑ": 11, "effective_density_of_valence_states_at_300_K_per_cm3": 9.1e+20, "valence_top_at": "near k = (−0.37, 0.11, 0.24)", "distance_to_the_next_valence_band_eV": 0.03}, "structure": {"cell": {"a": 5.005, "b": 7.344, "c": 8.482, "alpha": 76.51, "beta": 77.21, "gamma": 89.74}, "sites": [["Sr", "1a", 0, 0, 0], ["Sr", "2i", 0.0968, 0.593, 0.7575], ["Ge", "2i", 0.2991, 0.1856, 0.553], ["B", "2i", 0.2706, 0.7422, 0.3043], ["B", "2i", 0.46, 0.3116, 0.9606], ["B", "2i", 0.461, 0.0902, 0.2409], ["O", "2i", 0.0293, 0.3075, 0.6406], ["O", "2i", 0.1869, 0.3216, 0.9884], ["O", "2i", 0.2662, 0.1829, 0.3534], ["O", "2i", 0.2934, 0.9641, 0.6886], ["O", "2i", 0.3307, 0.9347, 0.2044], ["O", "2i", 0.3749, 0.6112, 0.1974], ["O", "2i", 0.387, 0.704, 0.4541], ["O", "2i", 0.4089, 0.7722, 0.9147]], "relaxed_in": "r²SCAN", "starting_structure": "a measured one from the Crystallography Open Database"}, "ground_state": {"method": "r²SCAN", "program": "dft", "energy_above_hull_meV_per_atom": 0, "magnetic_order": "none"}, "notes_on_the_results": {"on_the_method": {"known_error": "We have no test on bands as narrow as its holes', whose masses depend strongly on the functional, and whose real carriers often hop as small polarons, while in our tests the electrons' masses of 12 semiconductors were 8% off HSE06's."}}, "run_times": {"this_property": ["r²SCAN single point with band energies, 5 runs (27 atoms, 36 k-points): from 11 s (bands at 100 k-points) to 61 s (bands at 320 k-points) on 16 vCPUs, summing to 2.7 min.", "r²SCAN single point with band energies (27 atoms, 36 k-points, bands at 1 k-point): 10 s on 4 vCPUs (AMD EPYC).", "BoltzTraP2, band interpolation and Boltzmann transport (27 atoms, 6 bands, 606 irreducible k-points): 8 s on 4 vCPUs (AMD EPYC).", "Together these used 45 vCPU-minutes."]}}